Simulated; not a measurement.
{"formula": "Zr2NiCu", "space_group": "Pm", "property": "magnetic ground state among collinear orders", "method": {"name": "r²SCAN", "program": "dft", "known_error": "On metals with no moment on V to Ni or in an f shell in our tests, it told rightly whether a magnet has a net moment or is an antiferromagnet in 4 of 7, gave moments to 7 of 18 that have no magnetic order, and made weak magnets' moments several times too large. Its competing phases and elements may have used any of our builds. Put on one zero, their energies agreed within 0.13 meV per atom in nine of ten, but about one magnetic run in fifty ended in another state."}, "notes": ["The moments are spins alone, and a site's is that within a sphere whose radius is about 0.4 of its atom's shortest bond.", "A label such as Zr1 counts that element's sites, in the structure's order.", "The polarisation is averaged over about 0.1 eV."], "caution": "Some of these results are doubtful; see the notes after them.", "structure": {"cell": {"a": 3.311, "b": 4.113, "c": 5.135, "beta": 103.19}, "sites": [["Zr", "1a", 0, 0, 0], ["Zr", "1b", 0.2449, 0.5, 0.5651], ["Ni", "1a", 0.6903, 0, 0.4372], ["Cu", "1b", 0.5606, 0.5, 0.1271]], "relaxed_in": "r²SCAN", "starting_structure": "a calculated one from the Alexandria database"}, "values": {"magnetic_order": "ferromagnetic", "kind_of_order_is_decided_in_this_method": false, "net_moment_μB_per_formula_unit": 0.29, "magnetisation_T": 0.049, "site_moments_μB": {"Zr1": 0.08, "Ni": 0.05}, "spin_polarisation_at_fermi_level_percent": 13, "list_of_orders": [{"order": "parallel spins", "energy_meV_per_magnetic_atom": 0}, {"order": "no moments", "energy_meV_per_magnetic_atom": 0.5}]}, "ground_state": {"method": "r²SCAN", "program": "dft", "energy_above_hull_meV_per_atom": 32}, "notes_on_the_results": {"notes": ["By their coarse meshes of k-points, the list's energies can be several meV off.", "Another structure of this formula, one from Alexandria in space group P2_1/m, lies 16 meV per atom below the crystal.", "The magnetic order is undecided, since the lowest states are too close to rank with confidence. The values are for one of them. DFT often gives a metal weak moments that the real one lacks, so this one's may not be real.", "This is the lowest state found from seven collinear starts. The list's distances and energies, per magnetic atom, are from rougher runs with fewer k-points, on the structure relaxed from parallel spins. With the two compared states relaxed and with the full k-points, the best other state lies 0.8 meV per magnetic atom higher. The atoms that count as magnetic here are half of the Zr and all of the Ni."]}}